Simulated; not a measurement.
{"formula": "Cu2HfTeSeS", "space_group": "C2/m", "property": "orbital make-up of the electronic states", "method": {"name": "r²SCAN, with Löwdin's projections of the states", "program": "our DFT code", "known_error": "In our tests on 61 crystals, our DFT code and VASP agreed within 0.05 eV on a centre and 1 point on a share nine times in ten, but another choice of orbitals often changes a share by 10 to 60% of itself, and typically moves a centre by 0.1 eV, or by 0.3 for an early metal's d and 0.7 for a metal's p."}, "notes": ["Our DFT code projects the states on free atoms' orbitals, made orthogonal by Löwdin's method, and our own script averages over energy, so counts and shares are approximate.", "A shell's centre is the mean energy of the middle 80% of its filled states, over all its element's atoms, and its marks are the means around their 10% and 90% points. Its count includes its share of the bonds, so a formally empty shell has one too.", "Energies are from the valence-band top, and states are counted down to −12 eV, or −17 for Hf 5d, Te 5s, Te 5p, Se 4p and S 3p. A shell may have gaps between its marks, so its centre is a mean and needn't be a level. Weight in a distant band can pull a mark far out, and the centre too.", "The shares of the highest filled and the lowest empty state are means over any states that are degenerate with them. Those within 0.3 eV can differ, since a flatter band nearby can outweigh that state.", "The rest of the states lies in shells that aren't named, such as most elements' outer s, or in no orbital, as between the atoms. Most metals' empty p shells aren't projected on, so their neighbours' counts and shares take in part of that weight.", "These states are calculated without spin–orbit coupling, which would split Hf 5d, Se 4p and Te 5p.", "The remaining notes are on the crystal's structure and ground state.", "r²SCAN puts Cu's and Ag's filled d levels too high, so such a compound's gap is typically 0.6 to 1.1 eV too narrow, and can close."], "structure": {"cell": {"a": 19.319, "b": 3.925, "c": 7.222, "beta": 99.31}, "sites": [["Cu", "4i", 0.0424, 0, 0.163], ["Cu", "4i", 0.2896, 0, 0.5751], ["Hf", "4i", 0.3616, 0, 0.9511], ["Te", "4i", 0.2512, 0, 0.2176], ["Se", "4i", 0.4174, 0, 0.6542], ["S", "4i", 0.0811, 0, 0.8711]], "relaxed_in": "r²SCAN", "starting_structure": "a calculated one from the Open Quantum Materials Database"}, "values": {"filled_shells": {"Cu 3d": {"electrons_per_atom": 9.7, "centre_eV": -2.96, "lower_mark_eV": -4.4, "upper_mark_eV": -1.7}, "Hf 5d": {"electrons_per_atom": 2.9, "centre_eV": null, "lower_mark_eV": null, "upper_mark_eV": -1.5}, "Te 5s": {"electrons_per_atom": 1.7, "centre_eV": -12.2, "lower_mark_eV": -12.8, "upper_mark_eV": -8.9}, "Te 5p": {"electrons_per_atom": 4.6, "centre_eV": -3.78, "lower_mark_eV": -6.1, "upper_mark_eV": -1.3}, "Se 4p": {"electrons_per_atom": 4.6, "centre_eV": -3.58, "lower_mark_eV": -5.6, "upper_mark_eV": -1.3}, "S 3p": {"electrons_per_atom": 4.7, "centre_eV": -4.5, "lower_mark_eV": -6.0, "upper_mark_eV": -1.8}}, "shares_within_0.3_eV_of_the_valence_band_top_percent": {"Te 5p": 53, "Cu 3d": 22, "Hf 5d": 11, "S 3p": 7, "Se 4p": 4, "the rest": 3}, "shares_within_0.3_eV_of_the_conduction_band_bottom_percent": {"Hf 5d": 67, "S 3p": 9, "Te 5p": 5, "Cu 3d": 4, "Te 5s": 2, "Se 4p": 1, "the rest": 13}, "shares_of_the_highest_filled_state_percent": {"Te 5p": 58, "Cu 3d": 21, "Hf 5d": 10, "S 3p": 8, "Se 4p": 2, "the rest": 2}, "shares_of_the_lowest_empty_state_percent": {"Hf 5d": 70, "S 3p": 10, "Cu 3d": 3, "Te 5p": 2, "Te 5s": 2, "the rest": 13}}, "ground_state": {"method": "r²SCAN", "program": "our DFT code", "energy_above_hull_meV_per_atom": 60, "magnetic_order": "none"}, "notes_on_the_results": {"notes": ["Part of Hf 5d lies far down, among the s bands, which pull its lower mark down to −10.3 eV, and can pull its centre too, which comes out at −4.06 eV, so neither is given as a value."]}, "run_times": {"this_property": ["Our DFT code, r²SCAN single point with density of states (12 atoms, 256 k-points, 1,800-point k-mesh for the density of states): 87 s on 16 vCPUs (AMD EPYC)."]}}